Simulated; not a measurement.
{"formula": "LaGeBO5", "space_group": "P3_1", "property": "electronic permittivity and Born charges", "method": {"name": "HSE06 perturbation theory, with the ions held, on the structure from r²SCAN", "program": "dft", "known_error": "In our tests of HSE06 on 19 crystals without moments, the electronic permittivity was typically 2% from the measured one, and at worst 35% too low."}, "notes": ["Those differ slightly, which adds to the error of any difference between the runs, and can by itself fail a check.", "The indices and the reflectance, at normal incidence, hold well below the gap and above the vibrations, and the polarisability is by Clausius and Mossotti's relation. A single permittivity is a mean over directions, and the single index and the reflectance follow from the mean electronic permittivity. The principal indices are listed lowest first, and the birefringence is their spread.", "Tensors have x along a and y in the plane of a and b, and a Born tensor is that of the atom at its site's listed position, with a row for each direction of the field. An element's sites are numbered in the structure's order.", "The structure's stability wasn't tested in HSE06.", "The remaining notes are on the crystal's structure and ground state.", "The gap in r²SCAN is typically 20 to 30% too narrow, by our tests."], "caution": "Some of these results are doubtful; see the notes after them.", "structure": {"cell": {"a": 7.016, "c": 6.866}, "sites": [["La", "3a", 0.0017, 0.412, 0], ["Ge", "3a", 0.4207, 0.006, 0.167], ["B", "3a", 0.0144, 0.8992, 0.9736], ["O", "3a", 0.0137, 0.0571, 0.11], ["O", "3a", 0.1394, 0.6126, 0.6728], ["O", "3a", 0.1549, 0.3479, 0.3452], ["O", "3a", 0.3266, 0.1419, 0.3257], ["O", "3a", 0.5478, 0.3897, 0.6564]], "relaxed_in": "r²SCAN", "starting_structure": "a measured one from the Crystallography Open Database"}, "values": {"electronic_permittivity": 3.29, "refractive_index": 1.81, "principal_refractive_indices": [1.803, 1.803, 1.838], "birefringence": 0.035, "reflectance_below_the_gap": 0.084, "electronic_polarisability_Å3_per_formula_unit": 10.1, "electronic_permittivity_tensor": [[3.25, 0, 0], [0, 3.25, 0], [0, 0, 3.38]], "born_charges_e": [{"site": "La", "mean": 4.16, "tensor": [[4.47, 0.31, -0.03], [0.34, 3.97, -0.17], [-0.21, -0.28, 4.05]]}, {"site": "Ge", "mean": 3.28, "tensor": [[3.28, 0.05, 0.02], [0, 3.0, -0.14], [0.08, -0.09, 3.58]]}, {"site": "B", "mean": 2.56, "tensor": [[2.51, 0.1, 0.02], [0.1, 2.67, 0.18], [0.11, 0.2, 2.48]]}, {"site": "O1", "mean": -1.89, "tensor": [[-1.45, 0.32, -0.02], [0.36, -1.93, -0.55], [-0.02, -0.59, -2.31]]}, {"site": "O2", "mean": -2.05, "tensor": [[-1.31, -0.36, -0.08], [-0.4, -2.68, -0.18], [-0.07, -0.14, -2.16]]}, {"site": "O3", "mean": -2.0, "tensor": [[-2.15, 0.37, 0.36], [0.26, -2.11, -0.15], [0.32, -0.27, -1.74]]}, {"site": "O4", "mean": -1.99, "tensor": [[-2.58, 0.17, 0.09], [0.29, -1.67, -0.17], [0.17, -0.13, -1.72]]}, {"site": "O5", "mean": -2.07, "tensor": [[-1.33, 0.36, 0.08], [0.37, -2.69, -0.16], [0.05, -0.08, -2.18]]}]}, "measured": ["Measured on LaBGeO5 (phase not stated): refractive index 1.8925 (single crystal, at 404.7 nm, along c, 296 K, undoped).", "Measured on LaBGeO5 (phase not stated): refractive index 1.8391 (single crystal, at 1152.4 nm, along c, 296 K, undoped)."], "ground_state": {"method": "r²SCAN", "program": "dft", "energy_above_hull_meV_per_atom": 0, "magnetic_order": "none"}, "notes_on_the_results": {"notes": ["The field's k-mesh was a little too coarse. So HSE06's response is corrected by two thirds of the change that r²SCAN shows from that mesh to a converged one, since HSE06's electronic permittivity changed by about that share in our tests. Uncorrected, the mean electronic permittivity is 3.28."]}, "run_times": {"this_property": ["HSE06 single point (24 atoms, 12 k-points): 17 s on 16 vCPUs (AMD EPYC).", "HSE06 DFPT permittivity and Born charges with their ground state (24 atoms, 12 k-points): 6.1 min on 16 vCPUs (AMD EPYC).", "r²SCAN DFPT permittivity and Born charges with their ground state (24 atoms, 12 k-points): 38 s on 16 vCPUs (AMD EPYC).", "r²SCAN DFPT permittivity and Born charges with their ground state (24 atoms, 4×4×4 k-mesh, further k-points of its own for the field's response): 17 s on 16 vCPUs (AMD EPYC).", "Together these used 2.0 vCPU-hours."]}}